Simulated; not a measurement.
{"formula": "C42H30N2O2", "space_group": "P-1", "property": "relaxed structure and formation energy", "method": {"name": "r²SCAN+rVV10", "program": "dft", "known_error": "On molecular and organic crystals with hydrogen in our tests, none with a Hubbard U, it put 14 formation energies 0.1 eV per atom below their measured enthalpies, and made volumes 5% too small, on average. Its competing phases and elements may have used any of our builds. Put on one zero, their energies agreed within 0.13 meV per atom in nine of ten, but about one magnetic run in fifty ended in another state."}, "notes": ["The hull is built from a list of measured and predicted phases of these elements, in the same method. Most of those were relaxed by a learned potential and then loosely by DFT, which in a few left the potential's cell as it was.", "The formation energy leaves out zero-point energy, which matters with so much hydrogen.", "The cohesive energy is relative to free atoms, and not to free molecules.", "An organic compound can lie far above the hull and still keep, since its bonds change only over high barriers.", "The groups are judged by their atoms' distances, and leave out bonds to metals.", "A label such as C1 counts that element's sites, in the structure's order.", "The formation energy is relative to graphite, H₂ molecules, O₂ molecules and N₂ molecules.", "Our list of phases has no other structure of this formula, so none was compared."], "caution": "Some of these results are doubtful; see the notes after them.", "structure": {"cell": {"a": 5.758, "b": 9.178, "c": 14.482, "alpha": 71.84, "beta": 88.55, "gamma": 77.9}, "sites": [["C", "2i", 0.017, 0.2813, 0.0332], ["C", "2i", 0.052, 0.6158, 0.6403], ["C", "2i", 0.0606, 0.2997, 0.7601], ["C", "2i", 0.0794, 0.1405, 0.8081], ["C", "2i", 0.0898, 0.3285, 0.4283], ["C", "2i", 0.1085, 0.3224, 0.184], ["C", "2i", 0.1312, 0.6198, 0.8067], ["C", "2i", 0.181, 0.2719, 0.1046], ["C", "2i", 0.2188, 0.5505, 0.7252], ["C", "2i", 0.2225, 0.6607, 0.9572], ["C", "2i", 0.2443, 0.3722, 0.7691], ["C", "2i", 0.2489, 0.0894, 0.5592], ["C", "2i", 0.2578, 0.2449, 0.5066], ["C", "2i", 0.2808, 0.0535, 0.866], ["C", "2i", 0.2965, 0.6127, 0.8774], ["C", "2i", 0.3875, 0.7841, 0.3953], ["C", "2i", 0.3952, 0.9388, 0.3476], ["C", "2i", 0.4199, -0.0017, 0.6311], ["C", "2i", 0.4482, 0.2838, 0.8257], ["C", "2i", 0.4389, 0.3098, 0.5328], ["C", "2i", 0.4659, 0.1253, 0.8743], ["H", "2i", 0.0639, 0.9158, 0.199], ["H", "2i", 0.0749, 0.244, 0.9708], ["H", "2i", 0.0975, 0.6309, 0.2841], ["H", "2i", 0.1073, 0.0404, 0.5413], ["H", "2i", 0.2387, 0.3179, 0.2383], ["H", "2i", 0.2429, 0.7343, 0.381], ["H", "2i", 0.2919, 0.9302, 0.9039], ["H", "2i", 0.2564, 1.0123, 0.294], ["H", "2i", 0.3538, 0.6537, 0.0117], ["H", "2i", 0.3678, 0.2258, 0.0985], ["H", "2i", 0.4127, 0.8769, 0.6683], ["H", "2i", 0.3753, 0.9426, 0.0814], ["H", "2i", 0.407, 0.6603, 0.1688], ["H", "2i", 0.4832, 0.5695, 0.8698], ["H", "2i", 0.5041, 0.5462, 0.6479], ["O", "2i", 0.4446, 0.5886, 0.7004], ["N", "2i", 0.4462, 0.4648, 0.4792]], "relaxed_in": "r²SCAN+rVV10", "before_relaxation": {"source": "a measured one from the Crystallography Open Database", "space_group": "P-1", "cell": {"a": 5.855, "b": 9.304, "c": 14.699, "alpha": 71.83, "beta": 89.42, "gamma": 78.7}, "sites": [["C", "2i", 0.0261, 0.2785, 0.0375], ["C", "2i", 0.0412, 0.6129, 0.6431], ["C", "2i", 0.0543, 0.3, 0.7632], ["C", "2i", 0.0753, 0.1429, 0.8093], ["C", "2i", 0.0953, 0.3329, 0.4249], ["C", "2i", 0.1138, 0.3215, 0.1857], ["C", "2i", 0.1204, 0.6192, 0.8078], ["C", "2i", 0.1857, 0.2702, 0.1086], ["C", "2i", 0.2067, 0.5496, 0.7286], ["C", "2i", 0.2073, 0.6626, 0.9559], ["C", "2i", 0.234, 0.3734, 0.7714], ["C", "2i", 0.2475, 0.0959, 0.5558], ["C", "2i", 0.261, 0.2482, 0.5047], ["C", "2i", 0.2753, 0.058, 0.8644], ["C", "2i", 0.2811, 0.6128, 0.8789], ["C", "2i", 0.393, 0.7814, 0.3964], ["C", "2i", 0.4057, 0.9332, 0.3492], ["C", "2i", 0.4132, 0.0057, 0.6282], ["C", "2i", 0.4369, 0.2866, 0.826], ["C", "2i", 0.4393, 0.3106, 0.5314], ["C", "2i", 0.4566, 0.1299, 0.8726], ["H", "2i", 0.0484, 0.9065, 0.197], ["H", "2i", 0.0762, 0.2443, 0.9847], ["H", "2i", 0.0842, 0.6423, 0.2743], ["H", "2i", 0.1232, 0.0537, 0.5407], ["H", "2i", 0.2251, 0.316, 0.2339], ["H", "2i", 0.2701, 0.7396, 0.3796], ["H", "2i", 0.2885, 0.9507, 0.8966], ["H", "2i", 0.2894, 0.996, 0.301], ["H", "2i", 0.318, 0.6563, 0.0046], ["H", "2i", 0.346, 0.2289, 0.1049], ["H", "2i", 0.4025, 0.9023, 0.6622], ["H", "2i", 0.4054, 0.9283, 0.0899], ["H", "2i", 0.4377, 0.6648, 0.1686], ["H", "2i", 0.4421, 0.5741, 0.8746], ["H", "2i", 0.4783, 0.5555, 0.6378], ["O", "2i", 0.4281, 0.5905, 0.7037], ["N", "2i", 0.4517, 0.4655, 0.4773]]}}, "values": {"formation_energy_eV_per_atom": 0.05, "energy_above_hull_meV_per_atom": 259, "cohesive_energy_eV_per_atom": 5.33, "band_gap_eV": 1.96, "gap_is_direct": false, "least_direct_gap_eV": 2.08, "density_g_per_cm3": 1.39, "volume_Å3_per_atom": 9.35, "magnetic_order": "none", "covalent_groups_of_non_metals_per_formula_unit": {"C42H30N2O2": 1}, "dimensions_of_bonding": 0, "is_polar": false, "nearest_neighbours_Å": {"H–O": 0.98, "C–H": 1.08, "C–C": 1.21, "N–N": 1.26, "C–O": 1.43}, "neighbours": {"C1, C3, C4, C6, C8, C10, C12, C14, C15, C16, C17, C18, C19 and C21": "1 H at 1.08 to 1.09 Å and 2 C at 1.38 to 1.40 Å (C–C–C 119 to 121°)", "C2 and C5": "2 C (1 at 1.21 and 1 at 1.42 to 1.47 Å) (173 to 178° apart)", "C7 and C11": "3 C at 1.39 to 1.54 Å", "C9": "1 O at 1.43 Å and 3 C (1 at 1.47, 1 at 1.53 and 1 at 1.54 Å)", "C13": "3 C (1 at 1.40 and 2 at 1.42 Å)", "C20": "2 C at 1.40 and 1.42 Å and 1 N at 1.40 Å", "H1, H2, H3, H4, H5, H6, H7, H8, H9, H10, H11, H12, H13 and H14": "1 C at 1.08 to 1.09 Å", "H15": "1 O at 0.98 Å, facing 1 N at 1.89 Å (O–H···N 159°)", "O": "1 H at 0.98 Å and 1 C at 1.43 Å", "N": "1 N at 1.26 Å and 1 C at 1.40 Å (N–N–C 116°)"}, "lowest_mixture_of_other_formulas": [{"formula": "C", "share_of_atoms": 0.487}, {"formula": "CH4", "space_group": "I-43m", "share_of_atoms": 0.329, "formation_energy_eV_per_atom": -0.258, "structure_is_from": "the Materials Project"}, {"formula": "NH3·H2O", "space_group": "Pbca", "share_of_atoms": 0.184, "formation_energy_eV_per_atom": -0.675}], "energy_above_that_mixture_meV_per_atom": 259}, "measured": ["Measured at 123 K: a = 5.855 Å, b = 9.304 Å, c = 14.699 Å, α = 71.83°, β = 89.42° and γ = 78.70° (Scott et al., New Journal of Chemistry, 2002; COD 7050920). The relaxed volume is 4.6% smaller. In the measured cell, the relaxed fractional coordinates put every atom but H within 0.11 Å of its measured place, and every H within 0.25 Å. A measured place of H is often rough, above all where it was found with X-rays, which hardly see H and put it too near the atom that it is bonded to."], "notes_on_the_results": {"notes": ["DFT reaches this structure both by itself and after a learned potential has taken the relaxation's first steps. No distortion of lower symmetry was looked for, except any that an order of spins or orbitals brings, so the crystal may be unstable against one.", "The strongest bonds, judged by their lengths, form separate C₄₂H₃₀O₂N₂ groups, and the shortest contact between those is H–N at 1.89 Å. Between atoms other than H it is O–N at 2.82 Å.", "No moments survive from a start with parallel spins.", "The band gap is indirect, from the zone-boundary point k = (0, 0.5, 0) to the zone-boundary point k = (0.5, 0.5, 0.5). The least direct gap lies at the zone-boundary point k = (0, 0.5, 0). Here k is in the reciprocal axes of the conventional cell.", "In our tests on crystals of molecules, so narrow a gap in r²SCAN+rVV10 was typically 25 to 40% narrower than HSE06's, which may itself be too narrow."]}, "run_times": {"relaxation_and_ground_state": ["The learned potential PET-MAD, first guess at the structure, which DFT may not use (76 atoms): 2.1 min on 4 vCPUs (AMD EPYC).", "r²SCAN+rVV10 single point, 2 runs (76 atoms, 18 k-points, spin-polarised): 12 to 14 s each on 16 vCPUs (AMD EPYC).", "r²SCAN+rVV10 relaxation, 4 runs (76 atoms): from 10 s (18 k-points, 2 steps) to 46 s (64 k-points, 2 steps) on 16 vCPUs, summing to 1.9 min.", "r²SCAN+rVV10 single point with band energies, 2 runs (76 atoms, 18 k-points): 19 s (bands at 54 k-points) and 23 s (bands at 87 k-points) on 16 vCPUs (AMD EPYC).", "Together these used 57 vCPU-minutes."]}}